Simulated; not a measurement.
{"formula": "Zr5C4N", "space_group": "R-3m", "property": "surface energy and work function", "of": {"face": "(1 0 -1 1)", "terminations": ["half a plane of C, with Zr at 0.29 Å and N at 0.57 Å beneath it as cut", "half a plane of C, with Zr at 0.28 Å, C at 0.57 Å, Zr at 0.86 Å, C at 1.15 Å, Zr at 1.43 Å and C at 1.72 Å beneath it as cut"]}, "method": {"name": "r²SCAN on a slab", "program": "dft", "known_error": "In our r²SCAN tests, work functions were 0.2 eV too low on average and up to 0.7 (37 faces of 16 crystals), and five elements' mean surface energies within 21% of measurement; compounds' are untested."}, "notes": ["The surface stress is rough: in our test on one face of a metal, it went from 0.8 to 1.9 N/m with the mesh and the thickness.", "The cut leaves half of one plane on each side, and a face that ends in a whole plane can have very different values.", "The cut breaks 37.8 Zr–Zr (3.30 to 3.36 Å), 22.2 Zr–C (2.29 to 2.39 Å) and 6.7 Zr–N (2.36 Å) bonds per nm², for the two new faces together.", "The slab's two sides differ, so its energy and stress are their means, and any pair of numbers is in the order of the terminations.", "The slab is bare and stoichiometric. A learned potential (PET-OMat) chose its cut and starting positions, from which r²SCAN relaxed it, with its middle held. A reconstruction may have been missed, and no other thickness was tried."], "structure": {"cell": {"a": 3.319, "c": 40.554}, "sites": [["Zr", "3a", 0, 0, 0], ["Zr", "6c", 0, 0, 0.2007], ["Zr", "6c", 0, 0, 0.3996], ["C", "6c", 0, 0, 0.1017], ["C", "6c", 0, 0, 0.2995], ["N", "3b", 0, 0, 0.5]], "relaxed_in": "r²SCAN", "starting_structure": "a calculated one, made by putting other elements into a structure from the Materials Project or the Crystallography Open Database and relaxing it with the learned potential PET-OMat", "slab": {"atoms": 80, "thickness_A": 11.5, "surface_cell": {"a": 6.64, "b": 13.65, "gamma": 97.0}}}, "values": {"mean_surface_energy_J_per_m2": 3.34, "work_function_eV": [3.71, 3.93], "mean_tensile_surface_stress_averaged_over_directions_N_per_m": -1.2, "outer_atoms_move_out_from_slab_middle_A": [{"C": -0.2}, {"C": -0.19}]}, "ground_state": {"method": "r²SCAN", "program": "dft", "energy_above_hull_meV_per_atom": 10, "magnetic_order": "none"}, "notes_on_the_results": {"notes": ["Another cut of this face gives 3.53 J/m², as the mean of its two sides.", "Another cut of this face gives 3.31 J/m², as the mean of its two sides.", "Another cut of this face gives 3.4 J/m².", "The remaining notes are on the crystal's structure and ground state.", "Another structure of this formula, one from Alexandria in space group Immm, lies 10 meV per atom below the crystal."]}, "run_times": {"this_property": ["The learned potential PET-OMat, first guess at the structure, which DFT may not use (10 atoms): 9 s on 4 vCPUs (Intel Xeon).", "The learned potential PET-OMat, screening and relaxations of candidate slabs, 3 runs (at most 112 atoms): from 26 s (1 face) to 2.0 min (14 faces) on 16 vCPUs (AMD EPYC), summing to 3.9 min.", "r²SCAN relaxation in a fixed cell, 6 runs (cell with vacuum): from 19 s (20 atoms, 77 k-points, 5 steps) to 3.6 min (80 atoms, 18 k-points, 6 steps) on 16 vCPUs (AMD EPYC), summing to 11 min.", "r²SCAN single point, 2 runs: 2.8 min (10 atoms, 1,904 k-points) and 3.7 min (50 atoms, 68 k-points, cell with vacuum) on 4 vCPUs (Intel Xeon).", "r²SCAN single point, 8 runs: from 21 s (20 atoms, 170 k-points, cell with vacuum) to 3.3 min (80 atoms, 36 k-points, cell with vacuum) on 16 vCPUs (AMD EPYC), summing to 12 min.", "Together these used 7.7 vCPU-hours.", "These runs were for 6 cuts of its faces together."]}}